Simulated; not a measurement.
{"subject": "A step of wet etching: the Si–Ge bond of SiH₂(GeH₃)–GeH₃, attacked in water by HO₂⁻, as an oxidant, with 6 further water molecules", "context": "The cluster is a free molecule that stands for one site of SiGe, with no lattice to hold it. The etchant is met in the SC-1 clean. Clusters and etchants are crossed systematically, so this needn't be a workable etch, and one step's rate isn't a film's etch rate.", "cluster_smiles": "[GeH3][SiH2:1][GeH3:2]", "etchant_smiles": "[O-:3][OH:4]", "numbered_atoms": "1 is the centre, 2 leaves it, and 3 or an atom like it attacks, and parts from 4. Protons on N, O, S and halogens are free to move, so the names are of the starting forms.", "total_charge": -1, "method": {"search": "A learned potential (OrbMol-v2), with a correction for the solvent that we fitted to DFT, searched at random for the complexes, intermediates and saddles, with protons passing directly or by way of the other molecules. It kept only paths on which the named etchant breaks the named bond, though a water may bind the centre too, and which leave the cluster's other bonds whole. So an attack by another of the molecules, on another bond or on a capping group may be faster. Most of that search ran on a quicker network that we taught to copy the potential, which then refined the lowest. All structures are closed shells, so no path by way of radicals, or of the solid's own electrons and holes, was searched.", "structures_and_vibrations": "B3LYP-D4 in PySCF, in a C-PCM continuum of water with SMD's radii (but at least 2 Å for metals), then converged the lowest candidates, followed each saddle downhill to both its ends by relaxations in short steps, and gave the vibrations, by differences of its forces. Its basis is def2-SVP on H to F, and def2-TZVP on heavier atoms without the main groups' f functions, with diffuse functions on N, chalcogens and halogens. Every structure, vibration and energy here is from DFT or beyond. ", "energies": "Final energies are single points by PySCF, in the def2-TZVPD basis with density fitting, in SMD's continuum of water at 25 °C, with SMD18's radii for Br and I and at least 2 Å for each metal. Elements past Kr have def2's scalar-relativistic core potentials, and there is no other relativity, no spin–orbit coupling and no counterpoise correction. The second continuum is C-PCM, with 1.2 times the van der Waals radii (1.32 Å for H, and at least 2.4 Å for metals) and no surface tensions. The values in a vacuum are on the same structures. There most ions with two or more negative charges don't bind their last electrons, which only the basis holds in. CCSD(T) is a composite estimate of its basis limit in a vacuum, with ωB97M-V's solvation energy added: Hartree–Fock in quadruple zeta, MP2's correlation extrapolated from triple and quadruple zeta (both by PySCF), and Psi4's DLPNO-CCSD(T) less its local MP2 in triple zeta, with its normal cut-offs, but for a tight one on pairs and looser ones on triples. The bases are jun-cc-pV(n+d)Z for H, B to F and Al to Cl, cc-pwCVnZ for the d block, and aug-cc-pwCVnZ less its highest diffuse shell for the heavier p block, with core potentials from Cu on. The d block's outer cores and the heavier p block's d shells are correlated, and other cores are frozen. On 14 small reactions of ours, the local approximation was 0.014 eV (0.6% of their mean size) from canonical CCSD(T) on average, and at most 0.04 eV (3%), and bound every complex a little too weakly.", "charges_and_bond_orders": "Charges, Wiberg's bond orders (both in intrinsic atomic orbitals) and frontier levels are ωB97M-V's in SMD. Atoms are numbered by their lines in that point's own structure, and angles are in degrees.", "free_energies": "A free energy adds to each method's energy the zero-point and thermal terms of a rigid rotor and harmonic oscillator, with Grimme's free-rotor entropy for soft modes, at 1 mol/L. Each state is the lowest arrangement that was found for it, with no symmetry number or entropy of conformers, so values are for one bond. Changes of conformer and of hydrogen bonds, the moves of protons away from an intermediate's centre or within the reactants' and products' complexes, and a metal's uptake of water are all taken to be fast.", "barriers_and_rates": "The barrier is the largest rise in free energy along the path, from the separate reactants, their complex, or any intermediate that is reached before that rise's top. B3LYP-D4, with estimated thermal terms, judges which minima off the path are so reached. But where such a minimum seemed deep enough to raise the barrier, and its way in lay within about 30 kJ/mol of that top, ωB97M-V at 25 °C settles it for all methods. Every method's barrier is along the path that is lowest by ωB97M-V, which needn't be its own lowest. Rates are Eyring's, with no tunnelling or recrossing. The continuum is that of pure water at 25 °C at every temperature, which is a rough stand-in for a hot or concentrated bath, and its own entropy is counted in the energy. Bringing molecules together costs a gas's entropy here, so a barrier from the separate reactants probably grows too fast with temperature, by roughly 15 kJ/mol in 100 K, and these rates give no reliable activation energy."}, "known_errors": "These calculations missed their check against measurements, in every method. On 31 measured rates of molecules in water, ωB97M-V's barriers are 13 kJ/mol (17%) off on average, which is over a hundredfold in rate. It orders 49 of 53 clearly different pairs of molecules' rates rightly, but its differences are about as far off as the measured ones are large. Against 19 etch rates of Si, Ge and their compounds, each taken as one site's barrier, it's 27 kJ/mol (30%) off, and orders only 16 of 21 clear pairs rightly, so it doesn't predict selectivities. Its 22 activation energies are 30 kJ/mol (51%) too low on average. No molecule tested an oxidation, fluoride's attack on Si, or any bond of Si or Ge but Si–O, and nothing tested HfO₂, ZrO₂, a low-k film or any III–V compound but AlN. For bonds of Ge, ωB97M-V rightly makes SiGe slower than Si in TMAH, but with a barrier 40 kJ/mol (46%) too high. That of Ge in H₂O₂ is 57 (83%) too high, which wrongly makes it slower than Si there, though it really etches far faster. In our oxidations by peroxides, ωB97M-V is on average 14 kJ/mol (about 12% of the barrier) above CCSD(T) at 100 highest saddles whose O–O is over 1.7 Å, by up to 49, but on average level with it at 292 shorter ones. So a barrier with a long O–O is probably too high, and its choice between two mechanisms with unlike O–O lengths is unreliable. The products' complex is the lowest oxidised form that was found, which may lie further steps beyond the last saddle. In our own tests, three new searches in place of the one, with an earlier and less thorough way of following them up, moved 102 barriers by 4 kJ/mol (6%) on average, 13 of them by over 10, and by at most 26. Converging and vibrating the structures again in a triple-zeta basis on every atom moved 21 smaller cases' barriers by 1.2 kJ/mol (1.4%) on average, and by at most 4. The forces leave out the grid's response. Adding it, on a finer grid, moved 34 structures' free energies by 0.3 kJ/mol on average (0.4% of a typical barrier), and by at most 3.", "separate_reactants": {"about": "The zero of every level is the cluster alone at 1 mol/L, and the etchant together with its waters at 1 mol/L, each in the continuum. The etchant's waters are arranged as in a further search, for forms with fewer hydrogen bonds, whose softer vibrations lower the free energy. ", "cluster": {"centre": "Si2", "centre's_charge": 0.28, "centre's_neighbours": [{"atoms": "Si2–Ge3", "group": "GeH₃, which leaves", "length_ang": 2.39, "bond_order": 1.0, "charge": 0.23}, {"atoms": "Si2–Ge1", "group": "GeH₃", "length_ang": 2.391, "bond_order": 1.0, "charge": 0.23, "angle_from_the_leaving_atom": 111}, {"atoms": "Si2–H7", "group": "H", "length_ang": 1.488, "bond_order": 0.96, "charge": -0.12, "angle_from_the_leaving_atom": 110}, {"atoms": "Si2–H8", "group": "H", "length_ang": 1.488, "bond_order": 0.96, "charge": -0.12, "angle_from_the_leaving_atom": 109}], "highest_filled_eV": -9.557, "lowest_empty_eV": 1.316}, "etchant_with_its_waters": {"molecules": "HO₂⁻ + 6 H₂O", "highest_filled_eV": -8.924}}, "mechanism": "oxidation in several steps", "lowest_path_found": [{"point": "the reactants' complex", "molecules": "Ge₂SiH₈ + HO₂⁻ + 6 H₂O", "free_energy_at_25_C_kJ_per_mol": {"ωB97M-V": 33.0, "PBE0-D3(BJ)": 30.8, "r²SCAN-D4": 31.0, "LC-ωPBE-D3(BJ)": 34.1, "ωB97M-V in C-PCM": 38.0}, "energy_without_thermal_terms_by_ωB97M-V_kJ_per_mol": -32.7, "centre": "Si2", "centre's_charge": 0.28, "centre's_neighbours": [{"atoms": "Si2–Ge3", "group": "GeH₃, which leaves", "length_ang": 2.391, "bond_order": 1.0, "charge": 0.23}, {"atoms": "Si2–Ge1", "group": "GeH₃", "length_ang": 2.389, "bond_order": 1.0, "charge": 0.23, "angle_from_the_leaving_atom": 110}, {"atoms": "Si2–H15", "group": "H", "length_ang": 1.483, "bond_order": 0.96, "charge": -0.12, "angle_from_the_leaving_atom": 110}, {"atoms": "Si2–H16", "group": "H", "length_ang": 1.489, "bond_order": 0.96, "charge": -0.11, "angle_from_the_leaving_atom": 109}]}, {"point": "saddle 1", "what": "Between the two ends of its descents, Si2–O4 forms.", "unstable_mode_per_cm": "67i", "that_mode_mostly_changes": ["Si2–O4"], "free_energy_at_25_C_kJ_per_mol": {"ωB97M-V": 51.3, "PBE0-D3(BJ)": 54.4, "r²SCAN-D4": 49.0, "LC-ωPBE-D3(BJ)": 61.9, "ωB97M-V in C-PCM": 34.7}, "energy_without_thermal_terms_by_ωB97M-V_kJ_per_mol": -29.9, "centre": "Si2", "centre's_charge": 0.35, "centre's_neighbours": [{"atoms": "Si2–Ge3", "group": "GeH₃, which leaves", "length_ang": 2.384, "bond_order": 0.99, "charge": 0.22}, {"atoms": "Si2–Ge1", "group": "GeH₃", "length_ang": 2.39, "bond_order": 0.98, "charge": 0.22, "angle_from_the_leaving_atom": 118}, {"atoms": "Si2–O4", "group": "O(O)", "length_ang": 2.371, "bond_order": 0.14, "charge": -0.54, "hydrogen_bonds_accepted": 2, "angle_from_the_leaving_atom": 81}, {"atoms": "Si2–H15", "group": "H", "length_ang": 1.519, "bond_order": 0.87, "charge": -0.21, "angle_from_the_leaving_atom": 101}, {"atoms": "Si2–H16", "group": "H", "length_ang": 1.487, "bond_order": 0.94, "charge": -0.14, "angle_from_the_leaving_atom": 116}]}, {"point": "intermediate 1", "what": "an adduct", "molecules": "Ge₂SiH₉O₂⁻ + 6 H₂O", "free_energy_at_25_C_kJ_per_mol": {"ωB97M-V": 34.6, "PBE0-D3(BJ)": 36.1, "r²SCAN-D4": 31.0, "LC-ωPBE-D3(BJ)": 50.5, "ωB97M-V in C-PCM": 15.4}, "energy_without_thermal_terms_by_ωB97M-V_kJ_per_mol": -41.5, "centre": "Si2", "centre's_charge": 0.57, "centre's_neighbours": [{"atoms": "Si2–Ge3", "group": "GeH₃, which leaves", "length_ang": 2.545, "bond_order": 0.74, "charge": 0.0}, {"atoms": "Si2–Ge1", "group": "GeH₃", "length_ang": 2.397, "bond_order": 0.95, "charge": 0.16, "angle_from_the_leaving_atom": 92}, {"atoms": "Si2–O4", "group": "O(O)", "length_ang": 1.898, "bond_order": 0.37, "charge": -0.52, "hydrogen_bonds_accepted": 2, "angle_from_the_leaving_atom": 172}, {"atoms": "Si2–H15", "group": "H", "length_ang": 1.491, "bond_order": 0.9, "charge": -0.17, "angle_from_the_leaving_atom": 91}, {"atoms": "Si2–H16", "group": "H", "length_ang": 1.497, "bond_order": 0.88, "charge": -0.17, "angle_from_the_leaving_atom": 90}]}, {"point": "saddle 2", "what": "Between the two ends of its descents, Ge3–O4 forms, Si2–Ge3 breaks, O4–O5 breaks and H24 moves from O7 to O5.", "unstable_mode_per_cm": "464i", "that_mode_mostly_changes": ["O4–O5", "Ge3–O4"], "free_energy_at_25_C_kJ_per_mol": {"ωB97M-V": 69.1, "PBE0-D3(BJ)": 59.2, "r²SCAN-D4": 32.4, "LC-ωPBE-D3(BJ)": 100.0, "ωB97M-V in C-PCM": 54.6}, "energy_without_thermal_terms_by_ωB97M-V_kJ_per_mol": -0.9, "centre": "Si2", "centre's_charge": 0.67, "centre's_neighbours": [{"atoms": "Si2–Ge3", "group": "GeH₃, which leaves", "length_ang": 2.608, "bond_order": 0.54, "charge": 0.04}, {"atoms": "Si2–Ge1", "group": "GeH₃", "length_ang": 2.412, "bond_order": 0.92, "charge": 0.14, "angle_from_the_leaving_atom": 92}, {"atoms": "Si2–O4", "group": "O(O)", "length_ang": 1.741, "bond_order": 0.59, "charge": -0.57, "hydrogen_bonds_accepted": 1, "angle_from_the_leaving_atom": 72}, {"atoms": "Si2–H15", "group": "H", "length_ang": 1.513, "bond_order": 0.8, "charge": -0.23, "angle_from_the_leaving_atom": 166}, {"atoms": "Si2–H16", "group": "H", "length_ang": 1.506, "bond_order": 0.86, "charge": -0.19, "angle_from_the_leaving_atom": 88}], "other_changing_bonds": [{"atoms": "Ge3–O4", "length_ang": 2.637, "bond_order": 0.17}, {"atoms": "O4–O5", "length_ang": 1.629, "bond_order": 0.81}]}, {"point": "the products' complex", "molecules": "GeSiH₅O⁻ + GeH₄O + 6 H₂O", "free_energy_at_25_C_kJ_per_mol": {"ωB97M-V": -400.3, "PBE0-D3(BJ)": -388.5, "r²SCAN-D4": -398.2, "LC-ωPBE-D3(BJ)": -390.4, "ωB97M-V in C-PCM": -414.0}, "energy_without_thermal_terms_by_ωB97M-V_kJ_per_mol": -480.1, "centre": "Si2", "centre's_charge": 0.91, "centre's_neighbours": [{"atoms": "Si2–Ge3", "group": "GeH₃(O), which leaves", "length_ang": 4.234, "bond_order": 0, "charge": 0.81}, {"atoms": "Si2–Ge1", "group": "GeH₃", "length_ang": 2.402, "bond_order": 0.92, "charge": 0.13}, {"atoms": "Si2–O5", "group": "O", "length_ang": 1.613, "bond_order": 0.9, "charge": -1.03, "hydrogen_bonds_accepted": 3}, {"atoms": "Si2–H15", "group": "H", "length_ang": 1.497, "bond_order": 0.89, "charge": -0.19}, {"atoms": "Si2–H16", "group": "H", "length_ang": 1.498, "bond_order": 0.88, "charge": -0.2}]}], "barrier": {"at_25_C_kJ_per_mol": {"ωB97M-V": 69.1, "PBE0-D3(BJ)": 59.2, "r²SCAN-D4": 49.0, "LC-ωPBE-D3(BJ)": 100.0, "ωB97M-V in C-PCM": 54.6}, "range_over_the_methods_kJ_per_mol": 51.0, "that_range_as_percent_of_ωB97M-V's_barrier": 74, "by_ωB97M-V_it_runs": "from the separate reactants to saddle 2", "its_parts_by_ωB97M-V_kJ_per_mol": {"energy_in_a_vacuum": -110.3, "the_continuum": 109.4, "zero_point_energy": 9.4, "thermal_enthalpy": -3.4, "minus_T_times_entropy": 64.0}, "the_same_rise_by_the_structures'_B3LYP-D4_kJ_per_mol": 71.2}, "rates": [{"celsius": 25, "barrier_by_ωB97M-V_kJ_per_mol": 69.1, "log10_of_the_rate_per_second_with_1_mol_per_L_of_etchant": {"ωB97M-V": 0.7, "PBE0-D3(BJ)": 2.4, "r²SCAN-D4": 4.2, "LC-ωPBE-D3(BJ)": -4.7, "ωB97M-V in C-PCM": 3.2}, "log10_of_the_dilute_rate_constant_from_the_separate_reactants_by_ωB97M-V_L_per_mol_s": 0.7}, {"celsius": 80, "barrier_by_ωB97M-V_kJ_per_mol": 80.4, "log10_of_the_rate_per_second_with_1_mol_per_L_of_etchant": {"ωB97M-V": 1.0, "PBE0-D3(BJ)": 2.4, "r²SCAN-D4": 3.8, "LC-ωPBE-D3(BJ)": -3.6, "ωB97M-V in C-PCM": 3.1}}], "net_reaction": {"about": "That bond's reaction with the neutral reagent, between separate molecules in the continuum with no explicit water, each at 1 mol/L but for water, which is pure. The path's own products may differ from these, as by taking up water. Against eight measured equilibria, ωB97M-V's net reactions are 28 kJ/mol (109%) too favourable for the four in which HF replaces a borate's OH, and 6 (47%) off on average for the rest.", "smiles": "OO + [GeH3][SiH2][GeH3] >> O + [GeH3][O][SiH2][GeH3]", "free_energy_at_25_C_kJ_per_mol": {"ωB97M-V": -418.2, "PBE0-D3(BJ)": -396.6, "r²SCAN-D4": -407.6, "LC-ωPBE-D3(BJ)": -411.7, "CCSD(T)": -424.5, "ωB97M-V in C-PCM": -415.4}, "energy_without_thermal_terms_by_ωB97M-V_kJ_per_mol": -431.8}, "starts_in_the_search": 8265, "series": ["Si–GeH₃, with H or GeH₃ on the centre, in which what changes is the number of GeH₃ groups on the centre", "Si(GeH₃)–GeH₃, with H or OH on the centre, in which what changes is the number of OH groups on the centre", "Si(GeH₃)–GeH₃, with H or F on the centre, in which what changes is the number of F groups on the centre", "MH₂ with two M′H₃ groups, one of which leaves, in which what changes is the elements M and M′", "SiH₂(GeH₃)–GeH₃ with each etchant"], "structures_ang": {"the separate cluster": ["Ge -1.961 -0.333 0.190", "Si 0.163 0.576 0.803", "Ge 1.845 -0.081 -0.761", "H -2.370 0.162 -1.212", "H -1.897 -1.874 0.157", "H -3.062 0.081 1.189", "H 0.534 0.108 2.167", "H 0.075 2.062 0.844", "H 1.973 -1.617 -0.805", "H 3.225 0.506 -0.394", "H 1.476 0.410 -2.177"], "the reactants' complex": ["Ge 0.827 -2.434 2.159", "Si 2.264 -1.405 0.551", "Ge 3.254 0.558 1.490", "O -1.343 -0.968 -0.661", "O -2.807 -0.916 -0.650", "O -3.068 1.523 -2.028", "O -0.590 0.982 0.807", "O -0.743 -3.432 -1.354", "O -0.531 0.549 -2.710", "O 0.979 2.272 -1.022", "O -2.435 2.911 0.308", "H 0.130 -3.695 1.605", "H 1.656 -2.861 3.391", "H -0.259 -1.452 2.640", "H 1.522 -1.062 -0.687", "H 3.344 -2.362 0.182", "H 2.218 1.373 2.290", "H 3.833 1.475 0.390", "H 4.402 0.176 2.448", "H -2.876 2.100 -1.252", "H -2.180 1.324 -2.406", "H -0.417 -3.851 -0.544", "H -0.347 0.669 1.690", "H -0.891 0.155 0.270", "H -2.998 -0.077 -1.135", "H -0.974 -2.492 -1.072", "H -0.802 -0.085 -1.981", "H 0.072 1.175 -2.254", "H 1.918 2.052 -0.933", "H 0.535 1.819 -0.263", "H -1.943 3.731 0.152", "H -1.750 2.248 0.579"], "saddle 1": ["Ge 0.481 -1.591 3.037", "Si 2.089 -1.375 1.282", "Ge 1.857 -2.812 -0.607", "O 0.327 -0.247 0.166", "O -0.984 -0.890 0.199", "O 0.784 0.595 -2.261", "O 0.097 2.139 1.213", "O -1.784 -0.545 -2.423", "O -2.697 1.997 -1.565", "O -0.107 3.092 -1.410", "O -2.539 1.229 1.115", "H 1.180 -1.870 4.393", "H -0.388 -0.331 3.238", "H -0.483 -2.778 2.805", "H 3.315 -1.967 1.955", "H 2.584 -0.004 0.989", "H 0.395 -3.227 -0.878", "H 2.671 -4.124 -0.458", "H 2.373 -2.124 -1.893", "H -1.721 1.707 1.370", "H 0.647 0.219 -1.327", "H 1.654 0.281 -2.549", "H 0.752 2.277 1.913", "H 0.242 1.197 0.869", "H -1.588 -0.796 -1.488", "H -0.915 -0.202 -2.716", "H -1.831 2.468 -1.554", "H -2.471 1.114 -1.938", "H 0.310 2.304 -1.827", "H 0.022 2.926 -0.449", "H -1.564 -0.200 0.607", "H -2.707 1.540 0.193"], "intermediate 1": ["Ge 0.333 -1.321 2.841", "Si 1.529 -1.328 0.763", "Ge 3.562 -2.423 1.835", "O 0.188 -0.361 -0.169", "O -1.052 -1.115 -0.274", "O 0.659 0.804 -2.570", "O -0.410 2.071 0.925", "O -1.727 -0.671 -2.958", "O -3.068 1.640 -2.024", "O -0.686 3.088 -1.681", "O -2.855 0.726 0.591", "H 0.170 -2.760 3.391", "H 1.145 -0.554 3.916", "H -1.080 -0.686 2.827", "H 1.340 -2.497 -0.142", "H 2.365 -0.152 0.364", "H 3.372 -3.815 2.535", "H 4.310 -1.605 2.946", "H 4.734 -2.733 0.835", "H -2.171 1.336 0.936", "H 0.579 0.341 -1.692", "H 1.591 0.731 -2.824", "H 0.184 2.297 1.655", "H -0.107 1.188 0.589", "H -1.549 -0.967 -2.036", "H -0.903 -0.193 -3.178", "H -2.287 2.237 -1.947", "H -2.694 0.828 -2.434", "H -0.133 2.390 -2.100", "H -0.570 2.911 -0.722", "H -1.723 -0.487 0.114", "H -3.045 1.078 -0.313"], "saddle 2": ["Ge -1.534 0.798 -3.226", "Si -0.806 2.092 -1.326", "Ge -2.667 1.087 0.200", "O -0.048 1.360 0.060", "O 1.581 1.393 0.047", "O -0.566 -2.197 -0.728", "O 2.594 0.582 2.455", "O 0.216 -2.420 1.886", "O 2.902 -1.926 1.216", "O 1.831 -1.033 -1.237", "O -0.239 0.224 2.629", "H -3.019 0.356 -3.196", "H -0.712 -0.510 -3.367", "H -1.333 1.556 -4.568", "H 0.490 2.605 -1.914", "H -1.582 3.382 -1.334", "H -2.837 1.545 1.684", "H -4.002 1.547 -0.481", "H -2.814 -0.468 0.277", "H 1.726 0.563 -0.471", "H -0.363 -2.318 0.236", "H -1.292 -1.553 -0.746", "H 1.764 0.418 2.938", "H 2.258 0.953 1.598", "H -0.014 -1.520 2.215", "H 1.184 -2.357 1.708", "H 2.902 -1.068 1.702", "H 2.668 -1.672 0.298", "H 2.101 -1.108 -2.164", "H 0.932 -1.450 -1.174", "H -0.235 0.669 1.751", "H -1.086 0.470 3.031"], "the products' complex": ["Ge -1.573 0.861 3.536", "Si -2.472 0.632 1.320", "Ge 0.580 3.110 -0.253", "O 0.627 1.324 -0.594", "O -1.393 -0.018 0.313", "O 2.302 -1.743 -2.291", "O 0.328 -3.355 -1.077", "O 0.327 0.089 -3.051", "O 0.375 -1.805 1.242", "O -1.670 -1.492 -1.890", "O 2.574 -0.363 0.146", "H -2.503 1.659 4.486", "H -1.321 -0.505 4.220", "H -0.213 1.600 3.531", "H -3.726 -0.178 1.432", "H -2.912 1.999 0.892", "H 2.024 3.582 -0.468", "H -0.393 3.761 -1.253", "H 0.107 3.299 1.198", "H -0.184 0.832 -0.220", "H 1.650 -1.109 -2.674", "H 2.562 -1.309 -1.449", "H 0.333 -2.906 -0.197", "H 1.053 -2.897 -1.562", "H -0.435 -0.473 -2.770", "H 0.484 0.649 -2.254", "H 1.225 -1.363 1.039", "H -0.310 -1.145 0.938", "H -1.067 -2.238 -1.678", "H -1.649 -0.934 -1.060", "H 1.933 0.361 -0.096", "H 3.339 0.076 0.544"]}, "run_times": ["search by a learned potential (OrbMol-v2) plus a model of solvation (32 atoms): 1,026 s on 32 vCPUs (AMD EPYC).", "convergence of saddles, with the descents to their ends, by B3LYP-D4 in C-PCM water, in PySCF, 2 runs (32 atoms): 845 to 1,537 s each on 16 vCPUs (AMD EPYC, Intel Xeon).", "relaxation of the lowest candidates by B3LYP-D4 in C-PCM water, in PySCF, 3 runs (32 atoms): 461 to 653 s each on 16 vCPUs (AMD EPYC).", "vibrations by B3LYP-D4 in C-PCM water, in PySCF, 5 runs (32 atoms): 978 to 1,315 s each on 32 vCPUs (AMD EPYC, Intel Xeon).", "search by a learned potential (OrbMol-v2) plus a model of solvation, 3 runs (11 to 21 atoms): 15 to 917 s each on 16 vCPUs (AMD EPYC, Intel Xeon).", "relaxation of the lowest candidates by B3LYP-D4 in C-PCM water, in PySCF, 5 runs (3 to 21 atoms): 17 to 841 s each on 4 vCPUs (AMD EPYC).", "vibrations by B3LYP-D4 in C-PCM water, in PySCF, 4 runs (3 to 12 atoms): 7 to 320 s each on 4 vCPUs (AMD EPYC).", "vibrations by B3LYP-D4 in C-PCM water, in PySCF (21 atoms): 324 s on 16 vCPUs (AMD EPYC).", "search by a learned potential (OrbMol-v2) plus a model of solvation, 2 runs (3 to 4 atoms): 10 to 60 s each on 4 vCPUs (AMD EPYC).", "def2-TZVPD single points in PySCF, in four functionals in SMD water, and in ωB97M-V also in C-PCM and a vacuum, 5 runs (32 atoms): 623 to 910 s each on 8 vCPUs (AMD EPYC, Intel Xeon).", "def2-TZVPD single points in PySCF, in four functionals in SMD water, and in ωB97M-V also in C-PCM and a vacuum, 5 runs (3 to 21 atoms): 18 to 374 s each on 4 vCPUs (AMD EPYC, Intel Xeon)."]}